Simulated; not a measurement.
{"formula": "BaNiP", "space_group": "P2_1/c", "property": "Bader charges", "method": {"name": "r²SCAN, with Bader's analysis of the density", "program": "our DFT code", "known_error": "In our tests on over 100 crystals, our DFT code's and VASP's mean charges of an element differed by 0.01 e in the median, and by about 0.3 e at most, in perchlorates, where our DFT code's match a calculation with all the electrons."}, "notes": ["A Bader charge is not an oxidation state: in a salt it's usually smaller, and in an alloy it also counts how the atoms share the space.", "Our own script averages the atoms' charges, and gives any maximum of the density on a bond between two like atoms of a non-metal or metalloid to those atoms.", "Electrons between the atoms, as in an electride, count as an atom's unless the density has a maximum there."], "caution": "The crystal's structure or ground state is in some doubt; see the notes after the results.", "values": {"mean_charges_e": {"Ba": 1.25, "Ni": -0.16, "P": -1.09}, "mean_basin_volumes_Å3": {"Ba": 26.9, "Ni": 15.8, "P": 24.8}}, "structure": {"cell": {"a": 6.146, "b": 7.39, "c": 7.407, "beta": 126.71}, "sites": [["Ba", "4e", 0.1226, 0.0058, 0.3127], ["Ni", "4e", 0.499, 0.1186, 0.1167], ["P", "4e", 0.4846, 0.6738, 0.6675]], "relaxed_in": "r²SCAN", "starting_structure": "a calculated one from the Open Quantum Materials Database"}, "ground_state": {"method": "r²SCAN", "program": "our DFT code", "energy_above_hull_meV_per_atom": 0, "magnetic_order": "none"}, "notes_on_the_results": {"notes": ["The remaining notes are on the crystal's structure and ground state.", "The ground state's bands, in r²SCAN, touch or overlap only slightly, and that functional can close a real gap."]}, "run_times": {"this_property": ["Our DFT code, r²SCAN single point with Bader charges (12 atoms, 350 k-points): 22 s on 16 vCPUs (AMD EPYC)."]}}